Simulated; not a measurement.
{"formula": "SrCa(CO3)2", "space_group": "Pmc2_1", "property": "point defect", "of": {"defect": "Mn on Ca's site"}, "method": {"name": "r²SCAN supercell at one k-point, searched from several starting structures in PBEsol, corrected for its size, and set against HSE06's band edges", "program": "VASP 6.6.1, with our DFT code for the band edges and the permittivity, and pydefect 0.10.1 for the correction", "known_error": "Twenty-nine levels of Ti to Cu, nearly all in tetrahedral semiconductors, were 0.2 eV from measured ones on average, but both in gaps of over 3.5 eV were 0.8 too high; formation energies were 0.5 eV off for Schottky and Frenkel pairs, nearly all in halides, and a like calculation of neutral oxygen vacancies was 0.8 eV off."}, "notes": ["Charges from +3 to −3 were calculated, in a supercell of 80 atoms whose images lie 10.5 Å apart. There, at one mean-value k-point, away from Γ, VASP relaxed 44 defect structures with PBEsol, and then, with r²SCAN, the best at each charge that the defect held. A relaxation stops, often at its first step in the second functional, once it is predicted to gain under 4 meV more in the first or 8 meV in the second, and that gain is counted. One that runs out of steps may have up to 50 meV left. The size correction (after Kumagai and Oba) uses a static permittivity of 6.3 to 9.4 by axis.", "Only the nearest neighbours are listed, so longer bonds may be left out.", "The remaining notes are on the crystal's structure and ground state.", "The gap in r²SCAN is typically 20 to 30% too narrow, by our tests."], "caution": "Some of these results are doubtful; see the notes after them.", "structure": {"cell": {"a": 5.246, "b": 6.393, "c": 7.343}, "sites": [["Sr", "2a", 0, 0.1115, 0], ["Ca", "2b", 0.5, 0.4823, 0.2947], ["C", "2a", 0, 0.4139, 0.5835], ["C", "2b", 0.5, 0.0383, 0.3222], ["O", "2a", 0, 0.2436, 0.6702], ["O", "2b", 0.5, 0.1504, 0.881], ["O", "4c", 0.211, 0.4923, 0.041], ["O", "4c", 0.2884, 0.1372, 0.2967]], "relaxed_in": "r²SCAN", "starting_structure": "a calculated one from the Materials Project"}, "values": {"stable_charges": null, "transition_levels": null, "formation_energy_with_fermi_level_at_valence_band_top_eV": null, "formation_energy_with_fermi_level_in_mid_gap_eV": null}, "ground_state": {"method": "r²SCAN", "program": "our DFT code", "energy_above_hull_meV_per_atom": 3, "magnetic_order": "none"}, "notes_on_the_results": {"notes": ["The band edges are HSE06's, by our DFT code, 6.8 eV apart. Aligned by the mean electrostatic potential, HSE06's valence-band top lies 0.88 eV below r²SCAN's, and its conduction-band bottom 0.43 eV above r²SCAN's, whose gap is 5.48 eV with the supercell's settings. Unless it is said below, a deep level stays put while those edges move, so its depth changes by that edge's shift.", "The defect's levels aren't settled, since at a charge of +3 and −3 a run didn't finish or didn't settle.", "The study goes on without counting those runs of the defect, so none of the numbers below is settled. As the Fermi level rises through the gap, the defect's charge goes from +2 to +1, then 0, then −2, then −3. (+2/+1) lies 0.58 eV above the valence-band top and 6.21 eV below the conduction-band bottom. (+1/0) lies 1.40 eV above the valence-band top and 5.39 eV below the conduction-band bottom. (0/−2) lies 5.75 eV above the valence-band top and 1.03 eV below the conduction-band bottom. It takes more than one electron at once (negative U), and there the charge −1 lies 0.35 eV higher. (−2/−3) lies 5.92 eV above the valence-band top and 0.87 eV below the conduction-band bottom.", "At a charge of +2, with three unpaired electrons and 91% of the atoms' spin on one Mn, it has 6 O at 1.90 to 1.96 Å and 1 C at 2.88 Å, where Ca had 7 O at 2.37 to 2.47 Å and 1 C at 2.85 Å (of which 1 O is now 3.07 Å away), and lies 0.3 Å off the site, and one O atom has moved 0.8 Å towards the defect's site. At a charge of +1, with four unpaired electrons and 94% of the atoms' spin on one Mn, it has 6 O at 1.93 to 2.31 Å and 1 C at 2.87 Å, where Ca had 7 O at 2.37 to 2.47 Å and 1 C at 2.85 Å (of which 1 O is now 3.04 Å away), and lies 0.3 Å off the site, and one O atom has moved 0.7 Å towards the defect's site. At a charge of 0, with five unpaired electrons and 96% of the atoms' spin on one Mn, it has 7 O at 2.22 to 2.53 Å and 1 C at 2.73 Å, where Ca had 7 O at 2.37 to 2.47 Å and 1 C at 2.85 Å. At a charge of −2, with three unpaired electrons and 85% of the atoms' spin on one Mn, it has 3 O at 1.92 to 2.07 Å and 3 C at 2.09 to 2.93 Å, where Ca had 7 O at 2.37 to 2.47 Å and 1 C at 2.85 Å (of which 4 O are now 3.15 to 3.82 Å away), and lies 1.4 Å off the site. At a charge of −3, with four unpaired electrons and 92% of the atoms' spin on one Mn, it has 3 C at 2.00 to 2.98 Å and 3 O at 2.01 to 2.06 Å, where Ca had 7 O at 2.37 to 2.47 Å and 1 C at 2.85 Å (of which 4 O are now 3.29 to 4.11 Å away), and lies 1.6 Å off the site.", "Formation energy, not settled: 0.26 eV with the Fermi level in mid-gap (−1.72 eV at the valence-band top and −2.68 eV at the conduction-band bottom), under the conditions of growth that favour the defect most, with chemical potentials, counted from the elements at 0 K, of −2.79 eV for Mn and −6.24 eV for Ca, in equilibrium with solid CaCO₃ from the Materials Project and solid CaMn(CO₃)₂ from OQMD. Where the energy is below zero, the defect would form until it had moved the Fermi level. These energies put the crystal 3 meV per atom above its competing phases of other formulas, which is within the functional's error, so it is taken as level with them, which narrows the chemical potentials' range or fixes them.", "At a charge of +1 the defect can capture an electron from the conduction-band bottom, which frees 5.39 eV. Its luminescence isn't settled, since its levels aren't, so these numbers are only for information. The atoms then move, by 6.7 amu^½ Å in mass-weighted distance, and give 1.95 eV to phonons, so the emission peaks at 3.43 eV. Of that relaxation, 0.47 eV is the correction for the cell's size, mostly for the ions' polarisation beyond it. The motion and its forces are only those within the cell. By the forces that set off that motion, the phonons' mean energy is 75 meV, and so the Huang–Rhys factor is 26. That makes the band 0.90 eV wide at half its height in the cold, and 0.95 eV at 300 K. The two states' parabolas cross 1.5 eV up, which is the classical barrier to capture without light. Any error in HSE06's gap passes into these energies.", "At a charge of +3 and −3 at least one starting structure didn't settle, or rearranged the whole cell, and is left out. Where Mn has a partly filled d or f shell, its levels are less sure, since r²SCAN misplaces such a shell."]}, "run_times": {"this_property": ["Our DFT code, r²SCAN single point (20 atoms, 54 k-points): 20 s on 4 vCPUs (AMD EPYC).", "Our DFT code, HSE06 single point with band energies (20 atoms, 24 k-points, bands at 2 k-points): 55 s on 16 vCPUs (AMD EPYC).", "Our DFT code, r²SCAN single point with band energies (20 atoms, 72 k-points, bands at 4 k-points): 20 s on 4 vCPUs (AMD EPYC).", "Our DFT code, r²SCAN DFPT Γ-point phonons, permittivity and Born charges with their ground state (20 atoms, 54 k-points, further k-points of its own for the field's response): 51 s on 16 vCPUs (AMD EPYC).", "pydefect, finite-size charge corrections, 42 runs: 2 to 4 s each on 4 vCPUs (AMD EPYC), summing to 1.9 min.", "Its runs, timed or not, include those on the perfect crystal, and any on an element, but not those behind its hull of competing phases."]}}